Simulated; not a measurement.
{"material": "amorphous SiO₂/largely crystalline HfO₂ with an oxide layer of 75% Sr and 25% Eu", "family": "dipole layers between amorphous silica and largely crystalline hafnia", "design": {"dopant": "Eu", "codopant": "Sr", "share": 75}, "added_cations_1e14_per_cm2": {"Eu": 1.81, "Sr": 5.44}, "method": "Learned potentials made this structure. NEP89 quenched the two films, and PET-MAD relaxed them, and then, with every mass set to 25 u, melted the middle of the stack at 5000 K, held it at 3200 K for 4.5 ps, cooled it to 1400 K in 9 ps and then to 100 K, and relaxed it. r²SCAN in VASP at 420 eV (PAW, Γ point, dipole correction) then relaxed it for up to 12 steps, towards 0.12 eV/Å. Atoms tagged 0 stayed where the potentials put them, and those tagged 2 moved as one body. A threshold shift is the vacuum step of a blank, which is the same stack with a layer of HfO₂, less this stack's. The learned potential is poor for open 4f shells, so it melted Y in place of Eu, and only the DFT relaxation tells the two apart. There Eu is trivalent, with its 4f electrons held in the core, so their levels are left out of the gap. Our DFT code has no PAW file of Eu, Gd or Yb with 4f in the core, so VASP calculated these cells. The undoped ones are our DFT code's.", "check_against_measurements": "This method missed its check: for six elements, differences between mean shifts were 0.32 V off, where 0.25 was allowed and predicting no change gives 0.44. That supports a large change's direction, and not its size. The other quantities are unchecked. No measured shift was compared for Eu. Measured with Sr alone, in other stacks: the most negative of five caps of unknown dose (Kirsch et al., Applied Physics Letters, 2008), whose shifts were 0.25 to 0.6 V in size (Sivasubramani et al., VLSI Symposium 2007).", "limits": "There is no silicon channel, gate metal or fixed charge, and the layer was put at the interface by hand. The potentials have no explicit long-range electrostatics. PET-MAD's energies favour large dipoles more than r²SCAN's do, so it probably exaggerates differences between layers. The slab's free faces can set its gap. The melt's height is fixed by an assumed volume for each oxide, which the added thickness mostly repeats.", "note": "This is one small glass. Its step scatters from glass to glass by 0.6 to 1.2 V, depending on the layer, so only the mean of many is a prediction. A state's shares are of its weight inside VASP's PAW spheres, and another division would give other shares.", "zero_of_the_shifts": "The blank only adds HfO₂ to HfO₂, which should shift nothing, yet its vacuum step lies 0.26 ± 0.05 V from that of the stack with no layer, for an unknown cause. So the zero of these shifts is unsure by about that much, and those from the blank were mostly more negative than the measured ones.", "threshold_shift_of_all_cells_V": {"mean": -1.008, "standard_error": 0.083, "cells": 128, "mean_from_the_stack_with_no_layer": -0.743}, "r2SCAN": {"vacuum_step_hafnia_less_silica_eV": -0.83, "slab_gap_eV": 4.251, "highest_filled_state_shares": {"O": 0.9, "Si": 0.0, "Hf": 0.07, "Sr": 0.01, "Eu": 0.02}, "lowest_empty_state_shares": {"O": 0.14, "Si": 0.0, "Hf": 0.85, "Sr": 0.0, "Eu": 0.0}, "threshold_shift_V": -1.173, "largest_force_left_eV_per_angstrom": 0.251, "dopants": {"Eu": {"effective_coordination_number": 5.2, "oxygen_bond_angstrom": 2.294, "share_of_its_oxygens_on_Si": 0.75, "share_of_its_oxygens_on_Hf": 0.33}, "Sr": {"effective_coordination_number": 5.46, "oxygen_bond_angstrom": 2.524, "share_of_its_oxygens_on_Si": 0.59, "share_of_its_oxygens_on_Hf": 0.48}}, "Si_O_Si_bridges": 42, "oxygens_on_one_Si": 12, "O_O_bonds": 0}, "structure_from_the_learned_potentials": {"cell_angstrom": [10.5, 10.5, 30.0], "elements": "O O Si O Si Si Si O O O O Si O O O O O O O Si O Si O Si O Si Si O O Si O Si O O O O O Si O O Si O Si Si O O Si O O O O Si Si O O O Si O Si O O O O O O O O Si O Si Si O Hf O O Hf O Hf O O Hf O Hf O O O O O Hf Hf O O Hf O O O O Hf O O Hf O O O O O O O Hf Hf O O O O Hf O Hf O Hf Hf O O Hf Hf Hf O O Hf O O Hf O Hf O O O O Hf O Hf O O O O Sr O Sr O O O O O Sr Eu O O Eu O Sr Sr Sr", "tags": "01110001101101101001010101101101101111000100010111111011000110001001110122111111122221211221121121211211112212212122222112221121222221112211212111111111111111111", "positions_angstrom": [[1.367, 3.552, 9.288], [9.616, 6.093, 15.003], [6.79, 5.046, 9.827], [4.127, 5.542, 12.118], [2.68, 0.043, 7.493], [1.785, 3.06, 7.792], [7.221, 2.867, 6.177], [4.758, 2.912, 11.806], [9.252, 0.013, 11.021], [1.906, 1.447, 7.725], [7.269, 8.574, 14.57], [2.825, 0.006, 12.516], [5.672, 4.278, 8.88], [8.172, 2.54, 13.014], [3.09, 9.631, 13.834], [3.459, 10.0, 8.839], [1.098, 2.754, 14.757], [0.466, 3.497, 6.867], [2.461, 7.602, 8.819], [9.917, 2.49, 17.03], [6.526, 1.433, 5.776], [7.153, 8.046, 13.083], [8.234, 2.994, 7.529], [7.653, 10.231, 10.775], [9.153, 5.465, 6.799], [4.966, 6.821, 11.564], [9.003, 5.053, 16.118], [6.089, 9.77, 7.01], [6.638, 0.969, 11.077], [5.368, 1.39, 12.019], [8.081, 5.749, 9.117], [0.346, 10.339, 10.745], [1.324, 3.415, 11.936], [5.876, 3.805, 6.39], [0.747, 1.544, 17.192], [1.472, 9.827, 11.859], [6.043, 6.321, 10.522], [1.844, 2.929, 13.375], [10.291, 7.312, 8.112], [7.688, 7.738, 7.587], [4.943, 3.433, 7.7], [9.57, 3.078, 10.685], [8.811, 6.591, 7.92], [9.366, 3.856, 6.647], [3.839, 0.305, 6.345], [3.894, 7.929, 10.937], [5.399, 0.698, 6.742], [3.103, 3.901, 13.722], [9.495, 4.74, 12.651], [7.337, 9.033, 11.82], [2.374, 1.398, 13.2], [9.465, 6.203, 13.322], [8.594, 3.593, 11.911], [5.242, 8.067, 8.8], [7.305, 4.14, 11.049], [7.939, 6.656, 12.959], [3.756, 8.474, 9.371], [8.5, 3.417, 5.257], [6.584, 8.789, 8.177], [5.691, 1.233, 13.574], [0.056, 7.221, 12.862], [1.533, 9.385, 7.196], [3.312, 3.668, 7.49], [7.314, 9.8, 9.226], [7.662, 4.372, 15.642], [0.505, 9.265, 9.589], [5.182, 1.82, 7.932], [0.647, 2.865, 10.567], [8.563, 6.017, 17.362], [4.524, 4.112, 12.9], [1.046, 8.33, 8.375], [0.948, 1.287, 10.4], [8.357, 9.705, 23.208], [4.859, 0.64, 24.736], [8.76, 7.486, 19.706], [2.943, 7.825, 16.86], [1.438, 9.716, 21.085], [4.868, 5.249, 19.185], [8.33, 9.561, 21.105], [2.788, 9.116, 18.777], [9.993, 3.08, 20.48], [10.104, 5.573, 22.927], [1.352, 4.454, 23.212], [3.107, 0.317, 22.924], [3.105, 5.564, 22.918], [3.115, 0.715, 17.083], [10.107, 0.322, 22.916], [8.446, 1.846, 20.755], [1.541, 5.632, 19.522], [6.607, 7.04, 24.309], [1.355, 0.639, 24.737], [1.531, 6.459, 17.679], [1.707, 0.409, 18.716], [1.352, 3.081, 24.687], [2.972, 4.094, 18.979], [1.421, 4.196, 21.118], [4.852, 3.082, 24.69], [8.19, 5.59, 19.345], [3.104, 3.038, 22.73], [4.84, 9.173, 21.046], [6.72, 2.838, 20.576], [8.354, 5.893, 24.743], [8.834, 1.687, 16.165], [3.449, 1.113, 19.617], [4.512, 5.741, 17.361], [1.096, 1.876, 20.062], [10.105, 8.296, 22.73], [6.606, 8.294, 22.726], [6.698, 8.461, 20.46], [10.106, 7.043, 24.315], [4.856, 5.891, 24.732], [3.484, 6.522, 20.016], [10.107, 3.046, 22.729], [4.621, 8.856, 16.908], [3.107, 7.038, 24.305], [3.106, 8.29, 22.722], [10.107, 1.789, 24.31], [6.608, 0.321, 22.919], [6.607, 1.787, 24.314], [2.957, 2.804, 20.562], [10.391, 9.753, 18.825], [8.357, 0.639, 24.736], [1.356, 9.704, 23.208], [3.106, 1.787, 24.315], [10.135, 8.736, 20.557], [9.367, 2.666, 18.542], [8.355, 8.334, 24.682], [2.992, 8.376, 20.615], [4.855, 8.332, 24.68], [8.358, 3.081, 24.684], [4.855, 4.45, 23.212], [6.607, 5.569, 22.92], [8.356, 4.456, 23.214], [5.628, 4.226, 14.025], [5.997, 1.458, 19.44], [6.333, 6.561, 19.887], [1.358, 8.333, 24.681], [4.857, 9.704, 23.208], [4.798, 3.872, 20.959], [4.91, 0.182, 18.108], [1.358, 5.892, 24.738], [6.666, 4.188, 18.989], [6.601, 3.042, 22.733], [1.082, 7.271, 20.527], [2.445, 4.537, 16.249], [3.184, 6.732, 15.246], [5.905, 6.194, 15.46], [10.22, 4.042, 16.54], [5.98, 0.944, 16.655], [10.155, 4.937, 19.417], [4.131, 0.328, 11.614], [8.287, 4.406, 21.071], [9.978, 7.988, 16.992], [7.098, 2.425, 14.88], [5.55, 7.554, 12.906], [1.467, 9.032, 16.18], [1.807, 0.569, 15.425], [6.44, 9.388, 18.794], [8.115, 0.601, 18.505], [2.277, 7.37, 13.144], [5.314, 9.838, 14.916]]}, "structure_after_r2SCAN": {"cell_angstrom": [10.5, 10.5, 30.0], "elements": "O O Si O Si Si Si O O O O Si O O O O O O O Si O Si O Si O Si Si O O Si O Si O O O O O Si O O Si O Si Si O O Si O O O O Si Si O O O Si O Si O O O O O O O O Si O Si Si O Hf O O Hf O Hf O O Hf O Hf O O O O O Hf Hf O O Hf O O O O Hf O O Hf O O O O O O O Hf Hf O O O O Hf O Hf O Hf Hf O O Hf Hf Hf O O Hf O O Hf O Hf O O O O Hf O Hf O O O O Sr O Sr O O O O O Sr Eu O O Eu O Sr Sr Sr", "tags": "01110001101101101001010101101101101111000100010111111011000110001001110122111111122221211221121121211211112212212122222112221121222221112211212111111111111111111", "positions_angstrom": [[1.367, 3.552, 9.288], [9.316, 6.203, 14.946], [6.775, 5.057, 9.825], [3.965, 5.556, 11.999], [2.68, 0.043, 7.493], [1.785, 3.06, 7.792], [7.221, 2.867, 6.177], [4.599, 2.951, 11.693], [9.142, -0.014, 11.019], [1.906, 1.447, 7.725], [7.162, 8.478, 14.596], [2.654, 0.094, 12.524], [5.672, 4.278, 8.88], [8.026, 2.399, 12.921], [3.007, 9.73, 13.821], [3.459, 10.0, 8.839], [0.871, 2.96, 14.705], [0.466, 3.497, 6.867], [2.461, 7.602, 8.819], [9.548, 2.654, 17.034], [6.526, 1.433, 5.776], [7.041, 8.04, 13.071], [8.234, 2.994, 7.529], [7.526, 10.275, 10.786], [9.153, 5.465, 6.799], [4.896, 6.802, 11.537], [8.66, 5.229, 16.097], [6.089, 9.77, 7.01], [6.446, 0.988, 10.983], [5.168, 1.413, 11.917], [8.081, 5.749, 9.117], [0.237, 10.345, 10.734], [1.227, 3.496, 11.885], [5.876, 3.805, 6.39], [0.388, 1.752, 17.223], [1.298, 9.86, 11.913], [6.002, 6.319, 10.515], [1.683, 3.033, 13.351], [10.291, 7.312, 8.112], [7.688, 7.738, 7.587], [4.943, 3.433, 7.7], [9.494, 3.101, 10.649], [8.811, 6.591, 7.92], [9.366, 3.856, 6.647], [3.839, 0.305, 6.345], [3.892, 7.978, 10.933], [5.399, 0.698, 6.742], [2.996, 3.929, 13.69], [9.288, 4.632, 12.76], [7.113, 9.16, 11.893], [2.136, 1.473, 13.196], [9.346, 6.165, 13.257], [8.484, 3.511, 11.894], [5.242, 8.067, 8.8], [7.229, 4.118, 11.034], [7.925, 6.758, 12.724], [3.756, 8.474, 9.371], [8.5, 3.417, 5.257], [6.584, 8.789, 8.177], [5.44, 1.24, 13.48], [0.046, 7.019, 12.742], [1.533, 9.385, 7.196], [3.312, 3.668, 7.49], [7.314, 9.8, 9.226], [7.326, 4.507, 15.656], [0.505, 9.265, 9.589], [5.182, 1.82, 7.932], [0.574, 2.886, 10.537], [8.19, 6.24, 17.296], [4.362, 4.143, 12.794], [1.046, 8.33, 8.375], [0.834, 1.298, 10.386], [7.82, 10.018, 23.117], [4.322, 0.953, 24.644], [8.214, 7.735, 19.699], [2.608, 7.942, 16.827], [0.917, 9.995, 20.982], [4.361, 5.54, 19.189], [7.813, 9.847, 21.018], [2.319, 9.341, 18.72], [9.488, 3.365, 20.43], [9.567, 5.886, 22.836], [0.815, 4.766, 23.121], [2.57, 0.63, 22.833], [2.568, 5.877, 22.826], [2.705, 0.983, 17.154], [9.57, 0.635, 22.825], [7.92, 2.158, 20.707], [1.029, 5.9, 19.461], [6.069, 7.353, 24.218], [0.817, 0.952, 24.646], [1.074, 6.672, 17.614], [1.252, 0.639, 18.784], [0.815, 3.394, 24.595], [2.471, 4.364, 18.915], [0.901, 4.491, 21.048], [4.314, 3.395, 24.599], [7.686, 5.864, 19.275], [2.567, 3.351, 22.639], [4.319, 9.43, 20.979], [6.208, 3.134, 20.501], [7.816, 6.205, 24.652], [8.525, 1.799, 16.149], [2.958, 1.384, 19.663], [4.014, 6.13, 17.386], [0.593, 2.157, 20.055], [9.568, 8.608, 22.638], [6.068, 8.607, 22.635], [6.188, 8.712, 20.425], [9.569, 7.356, 24.224], [4.319, 6.204, 24.64], [2.958, 6.771, 19.997], [9.57, 3.359, 22.638], [4.157, 9.134, 16.846], [2.57, 7.35, 24.214], [2.569, 8.603, 22.63], [9.57, 2.102, 24.219], [6.07, 0.634, 22.828], [6.07, 2.1, 24.223], [2.432, 3.091, 20.511], [9.914, 9.975, 18.755], [7.82, 0.952, 24.645], [0.819, 10.017, 23.117], [2.569, 2.1, 24.223], [9.614, 8.985, 20.481], [8.923, 2.89, 18.504], [7.818, 8.647, 24.591], [2.477, 8.628, 20.556], [4.318, 8.645, 24.588], [7.821, 3.394, 24.593], [4.318, 4.762, 23.12], [6.07, 5.882, 22.829], [7.819, 4.769, 23.123], [5.511, 4.315, 13.864], [5.51, 1.752, 19.356], [5.817, 6.82, 19.853], [0.821, 8.646, 24.59], [4.32, 10.016, 23.117], [4.283, 4.162, 20.892], [4.472, 0.448, 18.057], [0.821, 6.204, 24.647], [6.153, 4.48, 18.91], [6.064, 3.355, 22.642], [0.56, 7.543, 20.439], [1.956, 4.684, 16.257], [2.887, 6.844, 15.21], [5.515, 6.233, 15.444], [9.87, 4.2, 16.515], [5.596, 1.121, 16.596], [9.642, 5.202, 19.371], [3.884, 0.418, 11.52], [7.757, 4.7, 20.987], [9.575, 8.25, 16.814], [6.835, 2.507, 14.808], [5.459, 7.469, 12.922], [1.144, 9.124, 16.067], [1.501, 0.696, 15.426], [5.938, 9.628, 18.765], [7.662, 0.816, 18.536], [2.206, 7.487, 13.066], [5.212, 9.864, 14.917]]}, "run_times": ["melt and quench of 2 cells with the learned potential PET-MAD, 64 runs (161 atoms): 1,931 to 5,747 s each on 4 vCPUs (AMD EPYC, Intel Xeon).", "r²SCAN relaxation in VASP, 128 runs (161 atoms): 1,063 to 5,224 s each on 16 vCPUs (AMD EPYC, Intel Xeon).", "HSE06 single point in VASP, 4 runs (161 atoms): 1,303 to 2,457 s each on 16 vCPUs (AMD EPYC, Intel Xeon)."]}